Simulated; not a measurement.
{"formula": "TlFeScCl6", "space_group": "C2", "property": "altermagnetism and spin splitting", "method": {"name": "r²SCAN+U+rVV10 (U = 2.5 eV on Fe)", "program": "dft", "known_error": "Its classing of a given order agreed with a second analysis for all 137 antiferromagnets in our tests, so it is as sure as the calculated order and structure."}, "notes": ["These values belong to the calculated collinear order, which may well not be the real one, and another order would have others.", "The values leave out spin–orbit coupling.", "The remaining notes are on the crystal's structure and ground state.", "The crystal's structure is within 0.1 Å of space group P312.", "In our tests on five chlorides and bromides, the gap in r²SCAN with a U was up to 1.5 eV too narrow.", "r²SCAN+U+rVV10 can choose the wrong magnetic order, or give one to a crystal that really has none.", "With a U, an order of the d orbitals can distort a crystal far more than it really does."], "caution": "The crystal's structure or ground state is in some doubt; see the notes after the results.", "values": {"is_altermagnet": false, "largest_spin_moment_within_a_sphere_μB": 3.62}, "structure": {"cell": {"a": 6.465, "b": 11.199, "c": 6.898, "beta": 90.22}, "sites": [["Tl", "2a", 0, 0, 0], ["Fe", "2b", 0, 0.6663, 0.5], ["Sc", "2b", 0, 0.3316, 0.5], ["Cl", "4c", 0.1264, 0.5002, 0.706], ["Cl", "4c", 0.1842, 0.8139, 0.7048], ["Cl", "4c", 0.1859, 0.1874, 0.7102]], "relaxed_in": "r²SCAN+U+rVV10 (U = 2.5 eV on Fe)", "starting_structure": "a calculated one from the Alexandria database"}, "ground_state": {"method": "r²SCAN+U+rVV10", "program": "dft", "energy_above_hull_meV_per_atom": 25, "magnetic_order": "antiferromagnetic", "kind_of_order_is_decided_in_this_method": false}, "notes_on_the_results": {"notes": ["In the calculated order, spins are opposed in 2/3 of the Fe–Fe pairs at 6.47 Å and in all at 6.90 Å. The real crystal's pattern can be another.", "It isn't an altermagnet, since a translation takes one spin's atoms to the other's, which makes the two spins' bands the same at every k-point. None of the orders that were searched is one.", "The remaining notes are on the crystal's structure and ground state.", "The crystal's relaxation began in space group P312 with 9 atoms in the primitive cell, and didn't keep that symmetry.", "The magnetic order is undecided, since the lowest states are too close to rank with confidence.", "The gap depends on the order: in r²SCAN+U+rVV10 and on the same k-points, another state, with a net moment of 4.0 μB per formula unit, has a gap that is 0.06 eV narrower."]}}